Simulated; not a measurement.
{"formula": "MgAu2Zn4", "space_group": "P4_2/mnm", "property": "plasma frequency and Fermi velocity", "method": {"name": "r²SCAN", "program": "The DFT code and BoltzTraP2 26.3.1", "known_error": "In our tests on 28 metals, its plasma frequencies missed the measured ones by 13% in the median and were mostly too high, most of all in the magnets Fe and FeSn, at 1.7 and 2.6 times the measured."}, "notes": ["BoltzTraP2 interpolated the bands from 1500 irreducible k-points. The sums over the Fermi surface are at 300 K, without spin–orbit coupling. The plasma frequency is Drude's, unscreened. All electrons are taken to have one mean free path λ, which isn't calculated. Correlations that make electrons heavier are left out."], "values": {"plasma_frequency_eV": 6.71, "rms_fermi_velocity_1e5_m_per_s": 11.1, "resistivity_times_mean_free_path_1e-16_ohm_m2": 12.7, "lowest_plasma_frequency_eV": 6.3, "highest_plasma_frequency_eV": 7.46, "resistivity_times_mean_free_path_along_best_axis_1e-16_ohm_m2": 10.8, "resistivity_times_mean_free_path_along_worst_axis_1e-16_ohm_m2": 13.9}, "structure": {"cell": {"a": 7.435, "c": 4.218}, "sites": [["Mg", "2a", 0, 0, 0], ["Au", "4f", 0.3221, 0.3221, 0], ["Zn", "8i", 0.129, 0.6163, 0]], "relaxed_in": "r²SCAN", "starting_structure": "a calculated one from the Alexandria database"}, "ground_state": {"method": "r²SCAN", "program": "dft", "energy_above_hull_meV_per_atom": 24, "magnetic_order": "none"}, "notes_on_the_results": {"notes": ["The plasma frequency is 6.30 eV in the ab plane and 7.46 along c, with a root mean square of 6.71. On their own k-mesh, these sums have 0.23 states per eV and atom at the Fermi level.", "The resistivity times λ is 13.9 × 10⁻¹⁶ Ω m² in the ab plane and 10.8 along c, with a harmonic mean of 12.7."]}, "run_times": {"this_property": ["r²SCAN single point with band energies, 10 runs (14 atoms, 192 k-points): from 7 s (bands at 48 k-points) to 35 s (bands at 750 k-points) on 16 vCPUs (AMD EPYC), summing to 3.8 min.", "BoltzTraP2, band interpolation and Boltzmann transport, 5 runs (14 atoms): from 11 s (6 bands, 48 irreducible k-points) to 34 s (8 bands, 1,500 irreducible k-points) on 4 vCPUs (AMD EPYC), summing to 87 s.", "Together these used 67 vCPU-minutes."]}}